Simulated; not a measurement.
{"formula": "Ba2CeBe2As4", "space_group": "C2/m", "property": "relaxed structure and formation energy", "method": {"name": "r²SCAN+rVV10", "program": "dft", "known_error": "On compounds with a large volume per atom in our tests, it missed measured formation enthalpies by 0.06 eV per atom and volumes by 1.7% on average. Its competing phases and elements may have used any of our builds. Put on one zero, their energies agreed within 0.13 meV per atom in nine of ten, but about one magnetic run in fifty ended in another state."}, "notes": ["A learned potential took the relaxation's first steps, and DFT finished it. No distortion of lower symmetry was looked for, except any that an order of spins or orbitals brings, so the crystal may be unstable against one.", "The hull is built from a list of measured and predicted phases of these elements, in the same method. Most of those were relaxed by a learned potential and then loosely by DFT, which in a few left the potential's cell as it was.", "A label such as As1 counts that element's sites, in the structure's order.", "The formation energy is relative to bcc Ba, fcc Ce, hcp Be and grey As.", "Our list of phases has no other structure of this formula, so none was compared.", "r²SCAN leaves the 4f electron of trivalent Ce at the Fermi level, which can make an insulator a metal. A partly filled 4f shell has several states in r²SCAN, and a calculation can end in one that is up to 0.1 eV per atom above the lowest."], "caution": "Some of these results are doubtful; see the notes after them.", "values": {"formation_energy_eV_per_atom": -1.085, "energy_above_hull_meV_per_atom": 29, "cohesive_energy_eV_per_atom": 4.29, "band_gap_eV": 0.65, "gap_is_direct": false, "least_direct_gap_eV": 0.72, "density_g_per_cm3": 5.49, "volume_Å3_per_atom": 24.63, "magnetic_order": "none", "dimensions_of_bonding": 3, "is_polar": false, "nearest_neighbours_Å": {"Be–As": 2.32, "Ce–As": 2.87, "Ba–As": 3.28}, "neighbours": {"Ba": "7 As (4 at 3.28, 2 at 3.48 and 1 at 3.64 Å) and 3 Be (2 at 3.56 and 1 at 3.59 Å) [1 more As at 4.17 Å]", "Ce": "6 As (4 at 2.87 and 2 at 2.93 Å) [CeAs₆ octahedron, angles 84 to 96°]", "Be": "4 As (1 at 2.32, 1 at 2.40 and 2 at 2.41 Å) [BeAs₄ tetrahedron, angles 103 to 117°]", "As1": "3 Be (1 at 2.40 and 2 at 2.41 Å), 1 Ce at 2.93 Å and 3 Ba (2 at 3.28 and 1 at 3.64 Å)", "As2": "1 Be at 2.32 Å, 2 Ce at 2.87 Å and 4 Ba (2 at 3.28 and 2 at 3.48 Å)"}, "shortest_distances_of_other_pairs_Å": {"Be–Be": 3.01, "Ce–Be": 3.41, "Ba–Ba": 3.92}, "lowest_mixture_of_other_formulas": [{"formula": "BaBe2As2", "space_group": "I4/mmm", "share_of_atoms": 0.556, "formation_energy_eV_per_atom": -0.797, "structure_is_from": "OQMD"}, {"formula": "CeAs", "space_group": "Fm-3m", "share_of_atoms": 0.222, "formation_energy_eV_per_atom": -1.717, "structure_is_from": "the Materials Project"}, {"formula": "Ba5As4", "space_group": "Cmce", "share_of_atoms": 0.125, "formation_energy_eV_per_atom": -1.375, "structure_is_by_analogy": true}, {"formula": "Ba3As4", "space_group": "Fdd2", "share_of_atoms": 0.097, "formation_energy_eV_per_atom": -1.213, "structure_is_by_analogy": true}], "energy_above_that_mixture_meV_per_atom": 29}, "structure": {"cell": {"a": 15.269, "b": 4.102, "c": 7.566, "beta": 110.7}, "sites": [["Ba", "4i", 0.1366, 0, 0.5731], ["Ce", "2a", 0, 0, 0], ["Be", "4i", 0.3253, 0, 0.0216], ["As", "4i", 0.2048, 0, 0.1576], ["As", "4i", 0.4758, 0, 0.2434]], "relaxed_in": "r²SCAN+rVV10", "before_relaxation": {"source": "a calculated one from the Alexandria database", "space_group": "C2/m", "cell": {"a": 15.402, "b": 4.15, "c": 7.61, "beta": 110.71}, "sites": [["Ba", "4i", 0.1378, 0, 0.5792], ["Ce", "2a", 0, 0, 0], ["Be", "4i", 0.3277, 0, 0.024], ["As", "4i", 0.2041, 0, 0.1522], ["As", "4i", 0.4776, 0, 0.2448]]}}, "notes_on_the_results": {"notes": ["With a gap as narrow as this crystal's, r²SCAN+rVV10 can put the wrong valley lowest, as it does in Ge.", "Through its 7 As, Ba shares faces with 3 Ba and 1 Ce, edges with 4 Ba, 1 Ce and 3 Be, and corners with 6 Ce and 7 Be. Through its 6 As, Ce shares faces with 2 Ba, edges with 2 Ba, 2 Ce and 4 Be, and corners with 12 Ba and 2 Be. Through its 4 As, Be shares edges with 3 Ba, 2 Ce and 2 Be, and corners with 7 Ba, 1 Ce and 2 Be (Be–As–Be 117°).", "No moments survive from a start with parallel spins.", "The band gap is indirect, from a point near k = (0, 0.23, 0) to Γ. The least direct gap lies at a point near k = (0, 0.2, 0). Here k is in the reciprocal axes of the conventional cell.", "At its size, the gap in r²SCAN+rVV10 is typically 20 to 40% too narrow, by our tests, and can be under half the real one.", "Its Ce comes out tetravalent, with no moment, which is doubtful in a compound without N, O, F or Cl: in our tests Ce was trivalent in all 30 such compounds that had a gap and a measured structure, though most of their formulas ask for that. So the real crystal, if it exists, may have moments on Ce, and then a narrower gap or none, whatever the method's usual error."]}, "run_times": {"relaxation_and_ground_state": ["The learned potential PET-MAD, first guess at the structure, which DFT may not use (9 atoms): 11 s on 4 vCPUs (Intel Xeon).", "r²SCAN+rVV10 single point, 2 runs (9 atoms): 22 s (48 k-points, spin-polarised) and 33 s (192 k-points) on 4 vCPUs (Intel Xeon).", "r²SCAN+rVV10 single point (9 atoms, 200 k-points): 8 s on 16 vCPUs (Intel Xeon).", "r²SCAN+rVV10 relaxation (9 atoms, 80 k-points, 5 steps): 8 s on 16 vCPUs (Intel Xeon).", "r²SCAN+rVV10 single point with band energies, 2 runs (9 atoms, 108 k-points): 11 s (bands at 179 k-points) and 13 s (bands at 43 k-points) on 16 vCPUs (Intel Xeon).", "r²SCAN+rVV10 single point with band energies (9 atoms, 108 k-points, bands at 15 k-points): 18 s on 4 vCPUs (Intel Xeon).", "Together these used 16 vCPU-minutes."]}}